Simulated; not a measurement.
{"fragment": "SiH2Cl2", "formula": "SiH2Cl2", "covered_by": "CH3*, 12 in the cell, or 7.8 a nm²", "face": "NbSi₂(10-12)", "about": "Part of a network of reactions for the thermal atomic layer deposition of NbSi2 on itself. The slab was cut from the crystal at rev-vdW-DF2's lattice (a = 4.810, c = 6.607 Å), and is 7.6 Å thick, with its lowest 52% of atoms held and Si outermost. In rev-vdW-DF2 it had the lowest surface energy, by only 1 to 3%, of 24 endings of 6 low-index faces that aren't polar, each in its smallest cell, at chemical potentials midway between those of the film's equilibria with its two neighbouring solids. In rev-vdW-DF2's tests of this slab with Cl, CO and an adatom, a finer k-mesh than the energies' moved an energy of adsorption by up to 0.006 eV (0.5%), a wider cell (where the site was the same) by 0.01 eV (1.0%), and more held layers by 0.03 eV (2.5%), where the percentages are of those energies' mean size.", "method": "Plane-wave PAW DFT in our DFT code. rev-vdW-DF2 made the structures and vibrations, from starts that learned potentials proposed, and r²SCAN+rVV10, optB88-vdW and RPBE are single points on those structures. optB88-vdW is close kin to rev-vdW-DF2, so their agreement shows little. RPBE has no dispersion, so it binds large fragments too weakly, to the slab and to each other. A star marks what is adsorbed. Energies are electronic, with no zero-point energy unless they say so. PET-MAD ran with D3 dispersion. The slab is Nb27Si60, with its lowest 45 atoms held, in a cell of 1.53 nm² by 27.5 Å, with a dipole correction. Its k-mesh is 2×2 shifted for structures and 3×3 shifted for energies, which are extrapolated from a Gaussian smearing of 0.2 eV. Each energy had a search for lower electronic states. rev-vdW-DF2's also tested for a magnet, and the other methods have spin only where it found one. In a bond or a structure the slab's atoms are marked (s) and the layer's (l), and z is from the slab's highest atom under the layer alone. Atoms count as bonded within 1.22 times the sum of their covalent radii plus 0.1 Å, and hollows of different stacking aren't told apart. Wavenumbers are with the slab held still, so by the reduced mass the stretch of a bond to one of its atoms is too low, by up to about half where that atom is much the lighter. The layer is held still too, so the stretch of a heavy atom's bond to one of its light atoms can be several times too low. The layer's copies are spectators, and whatever the equation names is added to them. Every structure has that same count, which stay whole on the slab but are arranged anew, and its energy is taken against the layer alone, as its own search arranged it, which needn't be the lowest way. What is added can squeeze the spectators into the rest of a small cell, which can cost more than on a wide face at this coverage. Only a metal atom that is added, bare or in a complex, may bond to spectators, and not if one of its ligands is their like. Any other bond to one counts as another species, and so as another step. Whether such a layer would form, or last at a process's temperature, isn't tested here.", "the_layer_alone_in_rev-vdW-DF2": {"copies_by_their_bonds": {"C to 1 Si": 6, "C to 1 Nb and 1 Si; H to 1 Nb": 5, "C to 1 Nb": 1}, "it_rebuilds_the_face": "It moves atoms of the slab by up to about 1.5 Å."}, "known_errors": ["Against 9 binding energies of H, O and small molecules on Ru, Rh and Ir, derived from measurements, the mean absolute error was 0.33 eV (29% of the mean size) in rev-vdW-DF2, 0.49 (43%) in r²SCAN+rVV10, 0.33 (29%) in optB88-vdW and 0.29 (25%) in RPBE. In rev-vdW-DF2, all of them were too strong. RPBE's error is mostly that of NH₃ and two alkanes, which it binds too weakly or not at all. In rev-vdW-DF2, 7 differences between them of over 0.2 eV (0.61 on average) were 25% off, and 100% had the right sign. So rev-vdW-DF2 missed our pass mark (0.2 eV and 25%, with differences under 50% off and 85% right in sign). Trends between faces are barely tested. No measured case had a halogen, a precursor or a large ligand, or was on Mo or a compound.", "That check is of clean faces. Among spectators only two values were checked, water's binding among O on Ru and CO's barrier to burning among O on Rh (with 0.44 of a layer, against the measured 0.5), and the mean absolute error was 0.18 eV (20% of the mean size) in rev-vdW-DF2, 0.33 (37%) in r²SCAN+rVV10, 0.18 (21%) in optB88-vdW and 0.27 (30%) in RPBE. These are too few for a pass.", "A lower arrangement may exist. A fragment that is no step's reactant has seldom had such a start.", "Of 161 random states and tops on covered faces, a search twice as long from another seed found one lower by over 0.1 eV for 29 (18%), by 1.12 eV at most, and only a higher one for 25. It found one for 1 of the 2 that had none.", "In 14 random cases with no spin in the narrower cells, VASP's r²SCAN+rVV10 gave the saddles' heights over their two ends within 0.008 eV of this program's on average (1.0% of their mean size), and 0.04 eV at worst."], "search": "The learned potential PET-MAD relaxed 112 starts, and then 64 changes to the lowest. The starts brought the free molecule down onto the layer or into a hole in it, or took its poses from the clean face, so a lower form may lie behind a barrier. Some were set aside, as it broke up (15 starts); one of the slab's atoms left its site (6 starts). Another learned potential relaxed the lowest again. DFT relaxed 5 of the proposed structures.", "reaction": "SiH2Cl2(g) → SiH2Cl2*", "its_energy_eV": {"covered": {"rev-vdW-DF2": -0.3, "r²SCAN+rVV10": -0.28, "optB88-vdW": -0.46, "RPBE": 0.12, "range": "0.58 eV, 200% of their mean size (0.18 eV without RPBE)", "signs": "differ, but only by RPBE's"}, "clean": {"rev-vdW-DF2": -0.94, "r²SCAN+rVV10": -0.94, "optB88-vdW": -0.79, "RPBE": -0.02}}, "rise_from_the_clean_face_eV": {"rev-vdW-DF2": 0.64, "r²SCAN+rVV10": 0.65, "optB88-vdW": 0.33, "RPBE": 0.15, "range": "0.50 eV, 113% of their mean size (0.32 eV without RPBE)", "signs": "agree"}, "in_rev-vdW-DF2": {"bonded": "it lies clear of the slab", "bonded_on_the_clean_face": "Si to 2 Nb and 1 Si; H to 1 Nb (×2)", "bonds_to_the_slab_Å": "none, and the nearest contact is 4.42 Å", "own_bonds_Å": {"Cl1–Si2": 2.06, "Si2–H3": 1.48, "Si2–H4": 1.48, "Si2–Cl5": 2.06}, "bader_charge_e": -0.0, "bader_charges_e": {"Cl1": -0.74, "Si2": 2.75, "H3": -0.63, "H4": -0.63, "Cl5": -0.75}, "work_function_eV": {"the_layer_alone": 3.68, "with_it": 3.55}, "wavenumbers_cm-1": "14 30 36 41 43 73 178 499 551 579 683 834 926 2196 2216", "to_the_nearest_spectators_Å": ["H4–H(l) 2.88", "Cl5–H(l) 2.98", "Cl1–H(l) 2.99"], "structure_Å": "Cl1 0.00 0.00 3.26; Si2 1.89 0.13 4.05; H3 1.78 0.08 5.53; H4 2.53 1.38 3.56; Cl5 3.02 -1.47 3.43; H(l) 1.79 3.56 1.84; H(l) 1.48 -2.90 1.32; H(l) -0.79 -1.97 1.15"}, "notes": ["SiH2Cl2* is bound differently on the clean face (Si to 2 Nb and 1 Si; H to 1 Nb (×2)), so the two faces' values are of unlike states."], "doubts": ["Some of these results are doubtful; see the notes after them."], "notes_on_the_results": {"doubts": ["SiH2Cl2*, with the layer, moves an atom of the slab by about 1.44 Å, so it doesn't simply lie on the face as that was cut.", "On PET-MAD 19 of 112 starts of SiH2Cl2* broke up, so it may split where it reaches the slab, as most of those starts put it in a ready hole in the layer. Its state is only the lowest that stayed whole.", "In rev-vdW-DF2 1 of 3 starts of SiH2Cl2* on the clean face didn't stay as they were. The lowest of those became SiHCl2* + H*, 0.22 eV above the given state, which may be short-lived."]}, "run_times": ["a search for a fragment's layers with the learned potential PET-MAD (167 atoms): 6,294 s on 16 vCPUs (AMD EPYC).", "anneals by molecular dynamics, and relaxations with a learned potential, and not DFT (135 atoms): 96 s on one shared H100.", "relaxations with a learned potential, and not DFT, 2 runs (135 to 140 atoms): 2 s each on one shared H100.", "rev-vdW-DF2 relaxation of a slab in our DFT code, 9 runs (135 to 140 atoms): 147 to 622 s each on 16 vCPUs (AMD EPYC, Intel Xeon).", "rev-vdW-DF2 single point on a slab in our DFT code, with a search for lower electronic states, 6 runs (135 to 140 atoms): 36 to 494 s each on 16 vCPUs (AMD EPYC, Intel Xeon).", "a search for a fragment's poses with the learned potential PET-MAD (92 atoms): 770 s on 16 vCPUs (AMD EPYC).", "a search for a fragment's poses among spectators with the learned potential PET-MAD (140 atoms): 2,255 s on 16 vCPUs (Intel Xeon).", "r²SCAN+rVV10 single point on a slab in our DFT code, with a search for lower electronic states, 4 runs (135 to 140 atoms): 201 to 283 s each on 16 vCPUs (AMD EPYC, Intel Xeon).", "optB88-vdW single point on a slab in our DFT code, with a search for lower electronic states, 4 runs (135 to 140 atoms): 77 to 149 s each on 16 vCPUs (AMD EPYC, Intel Xeon).", "RPBE single point on a slab in our DFT code, with a search for lower electronic states, 4 runs (135 to 140 atoms): 43 to 88 s each on 16 vCPUs (AMD EPYC, Intel Xeon).", "rev-vdW-DF2 force constants of an adsorbate by finite differences in our DFT code (140 atoms): 951 s on 16 vCPUs (Intel Xeon).", "rev-vdW-DF2 relaxation with a molecule's height held in our DFT code, with the learned potential PET-MAD choosing the steps (140 atoms): 162 s on 16 vCPUs (AMD EPYC)."]}